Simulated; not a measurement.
{"formula": "RbBe2P3O10", "space_group": "C2/c", "property": "point defect", "of": {"defect": "interstitial O"}, "method": {"name": "r²SCAN supercell at one k-point, searched from several starting structures in PBEsol, corrected for its size, and set against HSE06's band edges", "program": "VASP 6.6.1, with our DFT code for the band edges and the permittivity, and pydefect 0.10.1 for the correction"}, "notes": ["Charges from +2 to −2 were calculated, in a supercell of 128 atoms whose images lie 12.2 Å apart. There, at one mean-value k-point, away from Γ, VASP relaxed 16 defect structures with PBEsol, and then, with r²SCAN, the best at each charge that the defect held. A relaxation stops, often at its first step in the second functional, once it is predicted to gain under 4 meV more in the first or 8 meV in the second, and that gain is counted. One that runs out of steps may have up to 50 meV left. The size correction (after Kumagai and Oba) uses a static permittivity of 4.7 to 6.1 by axis.", "Each charge's spin was chosen at a k-point that splits degenerate levels, and in PBEsol unless another came close there, so a higher one may be the true one. Only its likeliest places were calculated, so a lower one may have been missed. Only the nearest neighbours are listed, so longer bonds may be left out.", "The remaining notes are on the crystal's structure and ground state.", "The gap in r²SCAN is typically 20 to 30% too narrow, by our tests."], "caution": "Some of these results are doubtful; see the notes after them.", "values": {"stable_charges": null, "transition_levels": null, "formation_energy_with_fermi_level_at_valence_band_top_eV": null, "formation_energy_with_fermi_level_in_mid_gap_eV": null}, "structure": {"cell": {"a": 12.213, "b": 8.715, "c": 8.956, "beta": 117.4}, "sites": [["Rb", "4e", 0, 0.2001, 0.25], ["Be", "8f", 0.2438, 0.0438, 0.0623], ["P", "4e", 0, 0.6188, 0.25], ["P", "8f", 0.1828, 0.1849, 0.7467], ["O", "8f", 0.0486, 0.2709, 0.6523], ["O", "8f", 0.106, 0.4727, 0.8763], ["O", "8f", 0.1707, 0.0675, 0.8625], ["O", "8f", 0.1955, 0.115, 0.6018], ["O", "8f", 0.2246, 0.1893, 0.1629]], "relaxed_in": "r²SCAN", "starting_structure": "a measured one from the Crystallography Open Database"}, "ground_state": {"method": "r²SCAN", "program": "our DFT code", "energy_above_hull_meV_per_atom": 0, "magnetic_order": "none"}, "notes_on_the_results": {"notes": ["The band edges are HSE06's, by our DFT code, 7.6 eV apart. Aligned by the mean electrostatic potential, HSE06's valence-band top lies 0.87 eV below r²SCAN's, and its conduction-band bottom 0.31 eV above r²SCAN's, whose gap is 6.42 eV with the supercell's settings. Unless it is said below, a deep level stays put while those edges move, so its depth changes by that edge's shift.", "The defect's levels aren't settled, since at a charge of +2, −1 and −2 a run didn't finish or didn't settle.", "The study goes on without counting those runs of the defect, so none of the numbers below is settled. That leaves no calculated state at a charge of +2 and −1, though one there may be stable. It may lie far lower, so any formation energy below may be far too high, and any charge beyond those that were calculated is a guess. As the Fermi level rises through the gap, the defect's charge goes from +1 to 0, then −2. (+1/0) lies 1.18 eV above the valence-band top and 6.41 eV below the conduction-band bottom. (0/−2) isn't settled: at a charge of −1, a state that holds its hole may be missing. Whatever that state's energy, the charges 0 and −2 cross 2.99 eV above the valence-band top and 4.61 eV below the conduction-band bottom. The charge of 0 may not be stable at all, since the state at a charge of −1 may lie lower.", "At a charge of −2, it has 2 P at 1.62 to 1.65 Å, and one P atom has moved 1.1 Å towards it. At a charge of 0, it has 1 O at 1.49 Å and 1 Be at 1.60 Å, and one O atom has moved 0.8 Å away from it. At a charge of +1, with one unpaired electron and 82% of the atoms' spin on two O, it has 1 O at 1.35 Å.", "Formation energy, not settled: 2.07 eV with the Fermi level in mid-gap (2.51 eV at the valence-band top and −5.53 eV at the conduction-band bottom), under the conditions of growth that favour the defect most, with a chemical potential, counted from the element at 0 K, of −1.10 eV for O, in equilibrium with O₂ gas at 1000 K and 1 bar. Under the conditions that favour it least, it costs 2.30 eV more. Where the energy is below zero, the defect would form until it had moved the Fermi level.", "At a charge of +1 the defect can capture an electron from the conduction-band bottom, which frees 6.41 eV. Its luminescence isn't settled, since its levels aren't, so these numbers are only for information. The atoms then move, by 3.0 amu^½ Å in mass-weighted distance, and give 1.51 eV to phonons, so the emission peaks at 4.91 eV. Of that relaxation, 0.40 eV is the correction for the cell's size, mostly for the ions' polarisation beyond it. The motion and its forces are only those within the cell. By the forces that set off that motion, the phonons' mean energy is 110 meV, and so the Huang–Rhys factor is 14. That makes the band 0.96 eV wide at half its height in the cold, and 0.97 eV at 300 K. The two states' parabolas cross 4.0 eV up, which is the classical barrier to capture without light. Any error in HSE06's gap passes into these energies.", "At a charge of +2 and −2 at least one starting structure didn't settle, or rearranged the whole cell, and is left out. Not every starting structure settled in the search for a distortion that traps a hole at a charge of −2, so a lower state at a charge of −1 may have been missed.", "These further numbers aren't settled. At a charge of −1 the search for a trapped hole found one that is bound by 4.62 eV, but without the hole that structure relaxes in PBEsol to 0.17 eV below the counted one at −2. The distortion that traps the hole costs 1.43 eV, so that its light would peak at 1.55 eV. With a calculated band mass of 9 free-electron masses, a hydrogen-like model would bind the hole at a charge of −1 by roughly 19 eV, though it doesn't hold for so tight an orbit."], "on_the_method": {"known_error": "This sort of defect wasn't checked systematically, but donors' levels deeper than 0.1 eV were 0.4 eV from measured ones on average, and anion vacancies' 0.6 eV; formation energies were 0.5 eV off for Schottky and Frenkel pairs, nearly all in halides, and a like calculation of neutral oxygen vacancies was 0.8 eV off."}}, "run_times": {"this_property": ["Our DFT code, r²SCAN single point (32 atoms, 3×3×3 k-mesh): 12 s on 4 vCPUs (AMD EPYC).", "Our DFT code, HSE06 single point with band energies (32 atoms, 16 k-points, bands at 1 k-point): 68 s on 16 vCPUs (AMD EPYC).", "Our DFT code, r²SCAN single point with band energies (32 atoms, 48 k-points, bands at 4 k-points): 10 s on 16 vCPUs (AMD EPYC).", "Our DFT code, r²SCAN DFPT Γ-point phonons, permittivity and Born charges with their ground state (32 atoms, 3×3×3 k-mesh, further k-points of its own for the field's response): 52 s on 16 vCPUs (AMD EPYC).", "pydefect, finite-size charge corrections, 15 runs: 2 to 4 s each on 4 vCPUs, summing to 40 s.", "Its runs, timed or not, include those on the perfect crystal, and any on an element, but not those behind its hull of competing phases."]}}